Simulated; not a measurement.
{"formula": "Na2TaCl6", "space_group": "P2_1/c", "property": "orbital make-up of the electronic states", "method": {"name": "r²SCAN+rVV10, with Löwdin's projections of the states", "program": "our DFT code", "known_error": "In our tests on 61 crystals, our DFT code and VASP agreed within 0.05 eV on a centre and 1 point on a share nine times in ten, but another choice of orbitals often changes a share by 10 to 60% of itself, and typically moves a centre by 0.1 eV, or by 0.3 for an early metal's d and 0.7 for a metal's p."}, "notes": ["Our DFT code projects the states on free atoms' orbitals, made orthogonal by Löwdin's method, and our own script averages over energy, so counts and shares are approximate.", "A shell's centre is the mean energy of the middle 80% of its filled states, over all its element's atoms, and its marks are the means around their 10% and 90% points. Its count includes its share of the bonds, so a formally empty shell has one too.", "Energies are from the valence-band top, and states are counted down to −17 eV. A shell may have gaps between its marks, so its centre is a mean and needn't be a level. Weight in a distant band can pull a mark far out, and the centre too.", "The shares of the highest filled and the lowest empty state are means over any states that are degenerate with them. Those within 0.3 eV can differ, since a flatter band nearby can outweigh that state.", "The rest of the states lies in shells that aren't named, such as most elements' outer s, or in no orbital, as between the atoms. Most metals' empty p shells aren't projected on, so their neighbours' counts and shares take in part of that weight.", "These states are calculated without spin–orbit coupling, which would split Ta 5d.", "The remaining notes are on the crystal's structure and ground state.", "Without a U, the gap in r²SCAN+rVV10 of a compound with moments on an open d shell can be several times too narrow.", "The magnetic orders were compared without spin–orbit coupling, which is strong on Ta, and can change which is lowest.", "r²SCAN+rVV10 can choose the wrong magnetic order, or give one to a crystal that really has none."], "caution": "The crystal's structure or ground state is in some doubt; see the notes after the results.", "structure": {"cell": {"a": 6.507, "b": 6.854, "c": 11.131, "beta": 121.18}, "sites": [["Na", "4e", 0.3133, 0.1045, 0.7741], ["Ta", "2a", 0, 0, 0], ["Cl", "4e", 0.0983, 0.034, 0.2404], ["Cl", "4e", 0.2249, 0.7038, 0.0624], ["Cl", "4e", 0.3608, 0.1856, 0.06]], "relaxed_in": "r²SCAN+rVV10", "starting_structure": "a calculated one from the Alexandria database"}, "values": {"filled_shells": {"Ta 5d": {"electrons_per_atom": 3.4, "centre_eV": null, "lower_mark_eV": null, "upper_mark_eV": -0.1}, "Cl 3p": {"electrons_per_atom": 5.5, "centre_eV": -4.51, "lower_mark_eV": -6.0, "upper_mark_eV": -3.3}}, "shares_within_0.3_eV_of_the_valence_band_top_percent": {"Ta 5d": 73, "Cl 3p": 23, "the rest": 5}, "shares_within_0.3_eV_of_the_conduction_band_bottom_percent": {"Ta 5d": 74, "Cl 3p": 21, "the rest": 5}, "shares_of_the_highest_filled_state_percent": {"Ta 5d": 71, "Cl 3p": 26, "the rest": 3}, "shares_of_the_lowest_empty_state_percent": {"Ta 5d": 75, "Cl 3p": 20, "the rest": 5}, "other_spins_edge_below_the_valence_band_top_eV": 3.12, "other_spins_edge_above_the_conduction_band_bottom_eV": 0.39, "top_and_bottom_have_opposite_spins": false}, "ground_state": {"method": "r²SCAN+rVV10", "program": "our DFT code", "energy_above_hull_meV_per_atom": 40, "magnetic_order": "ferromagnetic", "kind_of_order_is_decided_in_this_method": false}, "notes_on_the_results": {"notes": ["Part of Ta 5d lies far down, among the s bands, which pull its lower mark down to −12.3 eV, and can pull its centre too, which comes out at −4.94 eV, so neither is given as a value.", "The remaining notes are on the crystal's structure and ground state.", "The magnetic order is undecided, since the lowest states are too close to rank with confidence.", "The gap depends on the order: in r²SCAN+rVV10 and on the same k-points, another state, with opposed spins and no net moment, has a gap that is 0.10 eV wider."]}, "run_times": {"this_property": ["Our DFT code, r²SCAN+rVV10 single point with density of states (18 atoms, 75 k-points, 432-point k-mesh for the density of states, spin-polarised): 2.1 min on 16 vCPUs (Intel Xeon)."]}}